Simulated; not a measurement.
{"formula": "SrO3", "space_group": "Aea2", "property": "spontaneous polarisation and its reversal", "method": {"name": "r²SCAN, with a search for a non-polar structure from which the Berry phase could be followed, at 0 K", "program": "The DFT code, with our own scripts for that search", "known_error": "In our tests on eight crystals a second program repeated the reference's energy within about 4 meV per atom, but those references all had sound paths to their crystals, and lay less than 200 meV per atom above them."}, "notes": ["The reference was relaxed with its symmetry held, and is given with its own axes, origin and order of sites.", "Of two far references that were found, DFT was given only the one that a learned potential, PET-OMat, chose after relaxing each itself. No value here is the potential's.", "The remaining notes are on the crystal's structure and ground state.", "The gap in r²SCAN is typically 20 to 30% too narrow, by our tests."], "caution": "Some of these results are doubtful; see the notes after them.", "values": {"spontaneous_polarisation_μC_per_cm2": null, "switching_barrier_upper_bound_meV_per_atom": null, "polar_well_depth_upper_bound_meV_per_atom": null, "ideal_switching_field_upper_bound_MV_per_cm": null, "reference_energy_above_the_crystal_meV_per_atom": 766, "reference_structure": {"space_group": "Cmce", "cell": {"a": 4.977, "b": 6.646, "c": 6.936}, "sites": [["Sr", "4a", 0, 0, 0], ["O", "4b", 0.5, 0, 0], ["O", "8f", 0, 0.1708, 0.3212]]}}, "structure": {"cell": {"a": 5.862, "b": 6.533, "c": 5.952}, "sites": [["Sr", "4a", 0, 0, 0], ["O", "4a", 0, 0, 0.4729], ["O", "8b", 0.1199, 0.1432, 0.6168]], "relaxed_in": "r²SCAN", "starting_structure": "a calculated one, made by putting other elements into a structure from the Materials Project or the Crystallography Open Database and relaxing it with the learned potential PET-OMat"}, "ground_state": {"method": "r²SCAN", "program": "dft", "energy_above_hull_meV_per_atom": 71, "magnetic_order": "none"}, "notes_on_the_results": {"notes": ["No polarisation or barrier is given. The reference is a non-polar structure halfway to the reversed crystal, but it has no gap, or one under 0.15 eV, in r²SCAN (whose gaps are usually too narrow). Each atom is taken straight to a nearby place of its kind in the reversed copy, so routes on which a group turns far, and most on which layers slide, aren't tried.", "The reference lies so high that it says little of how firmly the crystal is polar, and no depth is given for the polar well.", "The search went on to far references, which take a large shear, or a shift of over 1.2 Å for some atom or 0.56 Å as a root mean square. Their paths' values are printed only for comparison, since a real crystal may well not switch by so long a route.", "A far one, in space group P2/c, lies 368 meV per atom above the crystal. Its unrelaxed path's barrier is 368 meV per atom, and it carries 33.6 μC/cm²."]}, "run_times": {"this_property": ["r²SCAN relaxation, 3 runs (8 atoms): from 7 s (80 k-points, 2 steps) to 19 s (90 k-points, 15 steps) on 4 vCPUs (AMD EPYC), summing to 41 s.", "r²SCAN relaxation (8 atoms, 400 k-points, 4 steps): 7 s on 16 vCPUs (AMD EPYC).", "r²SCAN single point, 2 runs (8 atoms): 11 s (300 k-points) and 14 s (768 k-points) on 4 vCPUs (AMD EPYC).", "The learned potential PET-OMat, screening of polarisation-switching paths (8 atoms, 2 paths): 13 s on 4 vCPUs (AMD EPYC).", "r²SCAN single point with band energies, 2 runs (8 atoms, 80 k-points): 7 s (bands at 35 k-points) and 13 s (bands at 151 k-points) on 4 vCPUs (AMD EPYC).", "r²SCAN single point with Berry-phase polarisation, 10 runs (8 atoms, 448 k-points): 20 to 41 s each on 4 vCPUs (AMD EPYC), summing to 5.8 min.", "Together these used 32 vCPU-minutes."]}}